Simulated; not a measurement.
{"formula": "BaZn2As2", "space_group": "Pnma", "property": "relaxed structure and ground state", "method": {"name": "revPBE+D3", "program": "dft", "in_general": "The crystal is relaxed with density functional theory in a plane-wave PAW code, using revPBE+D3, with spin. That is revPBE, a GGA functional, with the D3(BJ) correction for dispersion forces. DFT starts from a learned potential's guess (PET-MAD or PET-OMat) where that lies near the starting structure, and from the starting structure too where the guess goes far. A few collinear magnetic orders are tried wherever a moment survives, and the relaxation keeps the starting symmetry unless such an order lowers it. All this is at 0 K, for perfectly ordered crystals, without zero-point energy, spin–orbit coupling or a Hubbard U."}, "values": {"volume_Å3_per_atom": 22.29, "density_g_per_cm3": 6.23, "formation_energy_eV_per_atom": -0.649, "band_gap_eV": 0.32, "least_direct_gap_eV": 0.32, "magnetic_order": "none"}, "structure": {"cell": {"a": 9.839, "b": 4.188, "c": 10.819}, "sites": [["Ba", "4c", 0.2463, 0.25, 0.3226], ["Zn", "4c", 0.0523, 0.25, 0.6172], ["Zn", "4c", 0.0949, 0.25, 0.0471], ["As", "4c", 0.348, 0.25, 0.0363], ["As", "4c", 0.4746, 0.25, 0.6634]], "relaxed_in": "revPBE+D3", "starting_structure": "a measured one from the Crystallography Open Database", "before_relaxation": {"space_group": "Pnma", "cell": {"a": 10.01, "b": 4.246, "c": 10.91}, "sites": [["Ba", "4c", 0.2465, 0.25, 0.3248], ["Zn", "4c", 0.0498, 0.25, 0.6154], ["Zn", "4c", 0.0964, 0.25, 0.05], ["As", "4c", 0.348, 0.25, 0.0386], ["As", "4c", 0.4792, 0.25, 0.6618]]}}, "measured": ["Measured at an unlisted temperature: a = 10.010 Å, b = 4.246 Å and c = 10.910 Å (Zeitschrift für Naturforschung B 33, 151, 1978; COD 7221354). The relaxed volume is 3.9% smaller. In the measured cell, the relaxed fractional coordinates put every atom within 0.05 Å of its measured place."], "notes_on_the_results": {"notes": ["Relaxed BaZn₂As₂: space group Pnma, 20 atoms in the primitive cell, 22.29 Å³ per atom, 6.23 g/cm³", "Neighbours: Ba has 7 As (3 at 3.25, 2 at 3.46 and 2 at 3.48 Å) and 1 Zn at 3.33 Å [2 more As at 4.21 to 4.32 Å]. Zn1 has 4 As (2 at 2.47, 1 at 2.49 and 1 at 2.61 Å) [ZnAs₄, with angles of 95, 112, 116 and 117°]. Zn2 has 4 As (1 at 2.49, 2 at 2.54 and 1 at 2.57 Å) and 2 Zn at 2.99 Å [ZnAs₄ tetrahedron, angles 107 to 115°]. As1 has 4 Zn (2 at 2.47, 1 at 2.49 and 1 at 2.61 Å) and 3 Ba at 3.25 Å. As2 has 4 Zn (1 at 2.49, 2 at 2.54 and 1 at 2.57 Å) and 4 Ba (2 at 3.46 and 2 at 3.48 Å).", "Formation energy: −0.649 eV per atom, from bcc Ba (space group Im-3m), hcp Zn (space group P6_3/mmc) and grey As (space group R-3m).", "Magnetism: no moments survive from a start with parallel spins.", "Band gap (revPBE+D3): 0.32 eV, direct, at Γ."]}, "run_times": {"this_calculation": ["revPBE+D3 single point, 5 runs (20 atoms): from 11 s (36 k-points, light settings) to 37 s (96 k-points) on 4 vCPUs (AMD EPYC), summing to 1.9 min.", "revPBE+D3 relaxation (20 atoms, 40 k-points, 6 steps): 10 s on 16 vCPUs (AMD EPYC).", "revPBE+D3 single point with band energies (20 atoms, 60 k-points, bands at 84 k-points): 28 s on 16 vCPUs (Intel Xeon).", "revPBE+D3 single point with band energies (20 atoms, 60 k-points, bands at 9 k-points): 21 s on 4 vCPUs (AMD EPYC).", "s-dftd3, D3 dispersion energies at several volumes (20 atoms): 1 s on 4 vCPUs (Intel Xeon).", "Together these used 19 vCPU-minutes."]}}